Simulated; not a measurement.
{"series": "CH3C(CH)CH2* → CH3C(CH)CH* + H*, on the clean faces of conductors", "what_changes": "the face", "about": "These values are gathered from the members' own records, and the series may have further members that aren't given here. A pair of members is compared in the methods that have both. The methods disagree on it if two put it in opposite orders, each by more than any stated margin, and it's otherwise too close to tell if one is within that margin. Signs are counted likewise. A percentage is null where the mean size is within the margin. Agreement between methods doesn't show that they're right.", "quantities": [{"quantity": "the reaction's energy, in eV", "methods_and_checks": ["Plane-wave PAW DFT. rev-vdW-DF2 made the structures and vibrations, from starts that learned potentials proposed, and r²SCAN+rVV10, optB88-vdW and RPBE are single points on those structures. optB88-vdW is close kin to rev-vdW-DF2, so their agreement shows little, and RPBE has no dispersion, so it binds large fragments too weakly. A star marks what is adsorbed. Each fragment is alone in its cell on a clean face, where a film that grows is crowded and rough. Energies are electronic, with no zero-point energy unless they say so. Against 9 binding energies of H, O and small molecules on Ru, Rh and Ir, derived from measurements, the mean absolute error was 0.33 eV (29% of the mean size) in rev-vdW-DF2, 0.49 (43%) in r²SCAN+rVV10, 0.33 (29%) in optB88-vdW and 0.29 (25%) in RPBE. In rev-vdW-DF2, all of them were too strong. RPBE's error is mostly that of NH₃ and two alkanes, which it binds too weakly or not at all. In rev-vdW-DF2, 7 differences between them of over 0.2 eV (0.61 on average) were 25% off, and 100% had the right sign. So rev-vdW-DF2 missed our pass mark (0.2 eV and 25%, with differences under 50% off and 85% right in sign). Trends between faces are barely tested. No measured case had a halogen, a precursor or a large ligand, or was on Mo or a compound."], "members": [{"member": "Al₃Sc(111)", "rev-vdW-DF2": -0.43, "r²SCAN+rVV10": -0.48, "optB88-vdW": -0.45, "RPBE": -0.33}, {"member": "IrAl(110)", "rev-vdW-DF2": -0.27, "r²SCAN+rVV10": -0.33, "optB88-vdW": -0.25, "RPBE": -0.35}, {"member": "Mo(110)", "rev-vdW-DF2": -0.44, "r²SCAN+rVV10": -0.51, "optB88-vdW": -0.43, "RPBE": -0.41}, {"member": "Mo(321)", "rev-vdW-DF2": -0.71, "r²SCAN+rVV10": -0.79, "optB88-vdW": -0.65, "RPBE": -0.58}, {"member": "Mo₃Si(110)", "rev-vdW-DF2": 0.04, "r²SCAN+rVV10": 0.06, "optB88-vdW": 0.06, "RPBE": 0.01}, {"member": "NiAl(110)", "rev-vdW-DF2": 0.04, "r²SCAN+rVV10": -0.08, "optB88-vdW": 0.07, "RPBE": 0.15}, {"member": "RhAl(110)", "rev-vdW-DF2": 0.06, "r²SCAN+rVV10": 0.03, "optB88-vdW": 0.12, "RPBE": 0.16}, {"member": "W(110)", "rev-vdW-DF2": -0.54, "r²SCAN+rVV10": -0.64, "optB88-vdW": -0.52, "RPBE": -0.53}, {"member": "hexagonal MoSi₂(10-11)", "rev-vdW-DF2": -0.48, "r²SCAN+rVV10": -0.51, "optB88-vdW": -0.44, "RPBE": -0.24}, {"member": "ε-TaN(10-11)", "rev-vdW-DF2": -0.62, "r²SCAN+rVV10": -0.56, "optB88-vdW": -0.65, "RPBE": -0.72}, {"member": "θ-CuAl₂(101)", "note": "CH3C(CH)CH* moves an atom of the slab by 1.08 Å, so it doesn't simply lie on the face as that was cut.", "rev-vdW-DF2": 0.31, "r²SCAN+rVV10": 0.23, "optB88-vdW": 0.3, "RPBE": 0.31}], "agreement": {"margin": 0.05, "all methods but RPBE": {"on_each_member's_sign": {"agree": 8, "disagree": 1, "too_close_to_tell": 2}, "on_each_pair's_order": {"agree": 45, "disagree": 1, "too_close_to_tell": 9}}, "all methods": {"on_each_member's_sign": {"agree": 8, "disagree": 1, "too_close_to_tell": 2}, "on_each_pair's_order": {"agree": 42, "disagree": 4, "too_close_to_tell": 9}}, "r²SCAN+rVV10 against rev-vdW-DF2": {"on_each_member's_sign": {"agree": 8, "disagree": 0, "too_close_to_tell": 3}, "on_each_pair's_order": {"agree": 46, "disagree": 1, "too_close_to_tell": 8}, "mean_difference": -0.0491, "mean_absolute_difference_as_percent_of_the_mean_size": 17.8, "mean_absolute_difference_in_changes_between_members_as_percent_of_their_mean_size": 15.3}, "optB88-vdW against rev-vdW-DF2": {"on_each_member's_sign": {"agree": 9, "disagree": 0, "too_close_to_tell": 2}, "on_each_pair's_order": {"agree": 48, "disagree": 0, "too_close_to_tell": 7}, "mean_difference": 0.0182, "mean_absolute_difference_as_percent_of_the_mean_size": 8.1, "mean_absolute_difference_in_changes_between_members_as_percent_of_their_mean_size": 8.9}, "RPBE against rev-vdW-DF2": {"on_each_member's_sign": {"agree": 9, "disagree": 0, "too_close_to_tell": 2}, "on_each_pair's_order": {"agree": 45, "disagree": 2, "too_close_to_tell": 8}, "mean_difference": 0.0464, "mean_absolute_difference_as_percent_of_the_mean_size": 23.6, "mean_absolute_difference_in_changes_between_members_as_percent_of_their_mean_size": 30.2}}}, {"quantity": "the barrier, as the rise from the reactants to the highest of them, the top and the products, in eV", "methods_and_checks": ["Plane-wave PAW DFT. rev-vdW-DF2 made the structures and vibrations, from starts that learned potentials proposed, and r²SCAN+rVV10, optB88-vdW and RPBE are single points on those structures. optB88-vdW is close kin to rev-vdW-DF2, so their agreement shows little, and RPBE has no dispersion, so it binds large fragments too weakly. A star marks what is adsorbed. Each fragment is alone in its cell on a clean face, where a film that grows is crowded and rough. Energies are electronic, with no zero-point energy unless they say so. Against 15 barriers of small molecules on Ru, Rh, Ir and NiAl, derived from measurements (three are those of functionals that match molecular beams, one of them RPBE), the mean absolute error was 0.41 eV (46% of the mean size) in rev-vdW-DF2, 0.50 (55%) in r²SCAN+rVV10, 0.35 (39%) in optB88-vdW and 0.16 (18%) in RPBE. On average rev-vdW-DF2 put the 7 from the gas 0.56 eV (77%) too low, the 5 splittings on the surface 0.29 eV (31%) too low and the 3 recombinations 0.28 eV (22%) too high. In rev-vdW-DF2, 29 differences between them of over 0.2 eV (0.87 on average) were 58% off, and 86% had the right sign. So rev-vdW-DF2 missed our pass mark (0.2 eV and 25%, with differences under 50% off and 85% right in sign). RPBE met it. Trends between faces are barely tested. No measured case had a halogen, a precursor or a large ligand, or was on Mo or a silicide."], "members": [{"member": "Al₃Sc(111)", "rev-vdW-DF2": 0.47, "r²SCAN+rVV10": 0.48, "optB88-vdW": 0.48, "RPBE": 0.55}, {"member": "IrAl(110)", "rev-vdW-DF2": 0.43, "r²SCAN+rVV10": 0.36, "optB88-vdW": 0.52, "RPBE": 0.46}, {"member": "Mo(110)", "rev-vdW-DF2": 0.4, "r²SCAN+rVV10": 0.42, "optB88-vdW": 0.43, "RPBE": 0.4}, {"member": "Mo(321)", "rev-vdW-DF2": 0.43, "r²SCAN+rVV10": 0.49, "optB88-vdW": 0.55, "RPBE": 0.8}, {"member": "Mo₃Si(110)", "rev-vdW-DF2": 0.57, "r²SCAN+rVV10": 0.63, "optB88-vdW": 0.58, "RPBE": 0.56}, {"member": "NiAl(110)", "rev-vdW-DF2": 0.64, "r²SCAN+rVV10": 0.66, "optB88-vdW": 0.67, "RPBE": 0.67}, {"member": "RhAl(110)", "rev-vdW-DF2": 0.57, "r²SCAN+rVV10": 0.59, "optB88-vdW": 0.6, "RPBE": 0.65}, {"member": "W(110)", "rev-vdW-DF2": 0.33, "r²SCAN+rVV10": 0.32, "optB88-vdW": 0.36, "RPBE": 0.36}, {"member": "hexagonal MoSi₂(10-11)", "rev-vdW-DF2": 0.6, "r²SCAN+rVV10": 0.66, "optB88-vdW": 0.69, "RPBE": 0.83}, {"member": "ε-TaN(10-11)", "rev-vdW-DF2": 0.57, "r²SCAN+rVV10": 0.68, "optB88-vdW": 0.61, "RPBE": 0.48}, {"member": "θ-CuAl₂(101)", "note": "CH3C(CH)CH* moves an atom of the slab by 1.08 Å, so it doesn't simply lie on the face as that was cut. The top moves an atom of the slab by 1.06 Å, so it doesn't simply lie on the face as that was cut.", "rev-vdW-DF2": 1.3, "r²SCAN+rVV10": 1.32, "optB88-vdW": 1.33, "RPBE": 1.33}], "agreement": {"margin": 0.05, "all methods but RPBE": {"on_each_member's_sign": {"agree": 11, "disagree": 0}, "on_each_pair's_order": {"agree": 37, "disagree": 1, "too_close_to_tell": 17}}, "all methods": {"on_each_member's_sign": {"agree": 11, "disagree": 0}, "on_each_pair's_order": {"agree": 29, "disagree": 7, "too_close_to_tell": 19}}, "r²SCAN+rVV10 against rev-vdW-DF2": {"on_each_member's_sign": {"agree": 11, "disagree": 0}, "on_each_pair's_order": {"agree": 40, "disagree": 0, "too_close_to_tell": 15}, "mean_difference": 0.0273, "mean_absolute_difference_as_percent_of_the_mean_size": 7.3, "mean_absolute_difference_in_changes_between_members_as_percent_of_their_mean_size": 21.0}, "optB88-vdW against rev-vdW-DF2": {"on_each_member's_sign": {"agree": 11, "disagree": 0}, "on_each_pair's_order": {"agree": 40, "disagree": 0, "too_close_to_tell": 15}, "mean_difference": 0.0464, "mean_absolute_difference_as_percent_of_the_mean_size": 8.1, "mean_absolute_difference_in_changes_between_members_as_percent_of_their_mean_size": 16.0}, "RPBE against rev-vdW-DF2": {"on_each_member's_sign": {"agree": 11, "disagree": 0}, "on_each_pair's_order": {"agree": 33, "disagree": 5, "too_close_to_tell": 17}, "mean_difference": 0.0709, "mean_absolute_difference_as_percent_of_the_mean_size": 15.5, "mean_absolute_difference_in_changes_between_members_as_percent_of_their_mean_size": 53.7}}}]}